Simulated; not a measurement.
{"formula": "Pd12Pt3Al", "space_group": "P4/mmm", "property": "plasma frequency and Fermi velocity", "method": {"name": "r²SCAN", "program": "The DFT code and BoltzTraP2 26.3.1", "known_error": "In our tests on 28 metals, its plasma frequencies missed the measured ones by 13% in the median and were mostly too high, most of all in the magnets Fe and FeSn, at 1.7 and 2.6 times the measured."}, "notes": ["BoltzTraP2 interpolated the bands from 10710 irreducible k-points. The sums over the Fermi surface are at 300 K, without spin–orbit coupling. The plasma frequency is Drude's, unscreened. All electrons are taken to have one mean free path λ, which isn't calculated. Correlations that make electrons heavier are left out.", "These are the figures of the magnetic order that is given, and can change much with that order."], "caution": "The crystal's structure or ground state is in some doubt; see the notes after the results.", "structure": {"cell": {"a": 3.903, "c": 15.61}, "sites": [["Pd", "1a", 0, 0, 0], ["Pd", "1b", 0, 0, 0.5], ["Pd", "2g", 0, 0, 0.2533], ["Pd", "4i", 0, 0.5, 0.1255], ["Pd", "4i", 0, 0.5, 0.3799], ["Pt", "1c", 0.5, 0.5, 0], ["Pt", "2h", 0.5, 0.5, 0.2504], ["Al", "1d", 0.5, 0.5, 0.5]], "relaxed_in": "r²SCAN", "starting_structure": "a calculated one from the Alexandria database"}, "values": {"plasma_frequency_eV": 4.32, "rms_fermi_velocity_1e5_m_per_s": 2.79, "resistivity_times_mean_free_path_1e-16_ohm_m2": 9.44, "lowest_plasma_frequency_eV": 3.32, "highest_plasma_frequency_eV": 4.74, "resistivity_times_mean_free_path_along_best_axis_1e-16_ohm_m2": 8.02, "resistivity_times_mean_free_path_along_worst_axis_1e-16_ohm_m2": 14.6, "spin_polarisation_of_current_percent": 14}, "ground_state": {"method": "r²SCAN", "program": "dft", "energy_above_hull_meV_per_atom": 18, "magnetic_order": "ferromagnetic", "kind_of_order_is_decided_in_this_method": false}, "notes_on_the_results": {"notes": ["The plasma frequency is 4.74 eV in the ab plane and 3.32 along c, with a root mean square of 4.32.", "The resistivity times λ is 8.02 × 10⁻¹⁶ Ω m² in the ab plane and 14.6 along c, with a harmonic mean of 9.44.", "The mean plasma frequency is 3.25 eV for the majority spin and 2.84 eV for the minority spin, which add in squares. In these sums the two spins have 0.53 and 0.84 states per eV and atom, with root-mean-square velocities of 3.37 and 2.34 × 10⁵ m/s. With one relaxation time, the current's spin polarisation is 14%, in favour of the majority spin.", "The remaining notes are on the crystal's structure and ground state.", "The magnetic order is undecided, since the lowest states are too close to rank with confidence. DFT often gives a metal weak moments that the real one lacks, so this one's may not be real.", "The moments vanish in a run with spin–orbit coupling, so the magnetic order that is given may exist only without it."]}, "run_times": {"this_property": ["r²SCAN single point with band energies, 78 runs (16 atoms, 1,152 k-points, spin-polarised): from 52 s (bands at 160 k-points) to 3.6 min (bands at 275 k-points) on 16 vCPUs, summing to 2.1 h.", "BoltzTraP2, band interpolation and Boltzmann transport, 5 runs (16 atoms): from 8 s (35 bands, 44 irreducible k-points) to 32 s (36 bands, 1,467 irreducible k-points) on 4 vCPUs (Intel Xeon), summing to 83 s.", "BoltzTraP2, band interpolation and Boltzmann transport, 2 runs (16 atoms, 37 bands): 1.8 min (3,900 irreducible k-points) and 14 min (10,710 irreducible k-points) on 32 vCPUs (AMD EPYC).", "Together these used 41 vCPU-hours."]}}